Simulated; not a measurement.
{"formula": "BaSrVF6", "space_group": "P-31c", "property": "band gap", "method": {"name": "HSE06, without phonons or spin–orbit coupling", "program": "dft", "known_error": "In our tests on 44 magnetic insulators of 3d metals, HSE06 missed the measured gap, mostly an edge of absorption, by 0.7 eV on average, and was usually too wide."}, "notes": ["Excitations within a partly filled d shell can absorb light far below this gap.", "The remaining notes are on the crystal's structure and ground state.", "r²SCAN+U can choose the wrong magnetic order, or give one to a crystal that really has none."], "caution": "The crystal's structure or ground state is in some doubt; see the notes after the results.", "structure": {"cell": {"a": 5.943, "c": 10.785}, "sites": [["Ba", "2b", 0, 0, 0], ["Sr", "2c", "1/3", "2/3", 0.25], ["V", "2d", "2/3", "1/3", 0.25], ["F", "12i", 0.0394, 0.3748, 0.6416]], "relaxed_in": "r²SCAN+U (U = 1 eV on V)", "starting_structure": "a calculated one from the Alexandria database"}, "values": {"band_gap_eV": 3.05, "gap_type": "direct", "valence_top_at": "Γ", "conduction_bottom_at": "Γ", "least_direct_gap_eV": 3.05, "sizes_of_the_largest_moments_within_atomic_spheres_μB": {"V": 2.29}}, "ground_state": {"method": "r²SCAN+U", "program": "dft", "energy_above_hull_meV_per_atom": 101, "band_gap_eV": 2.08, "magnetic_order": "ferromagnetic", "kind_of_order_is_decided_in_this_method": false}, "notes_on_the_results": {"notes": ["Both edges belong to the majority spin.", "The valence bands are as high at M, to within 0.01 eV.", "The remaining notes are on the crystal's structure and ground state.", "The magnetic order is undecided, since the lowest states are too close to rank with confidence.", "The gap depends on the order: in r²SCAN+U and on the same k-points, another state, with opposed spins and no net moment, has a gap that is 0.09 eV wider."]}, "run_times": {"this_property": ["HSE06 single point (18 atoms, 32 k-points, spin-polarised): 39 s on 16 vCPUs (AMD EPYC)."]}}